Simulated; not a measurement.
{"formula": "Pd12Zn3In", "space_group": "P4/mmm", "property": "plasma frequency and Fermi velocity", "method": {"name": "r²SCAN", "program": "The DFT code and BoltzTraP2 26.3.1", "known_error": "In our tests on 28 metals, its plasma frequencies missed the measured ones by 13% in the median and were mostly too high, most of all in the magnets Fe and FeSn, at 1.7 and 2.6 times the measured."}, "notes": ["BoltzTraP2 interpolated the bands from 10584 irreducible k-points. The sums over the Fermi surface are at 300 K, without spin–orbit coupling. The plasma frequency is Drude's, unscreened. All electrons are taken to have one mean free path λ, which isn't calculated. Correlations that make electrons heavier are left out."], "values": {"plasma_frequency_eV": 4.86, "rms_fermi_velocity_1e5_m_per_s": 3.79, "resistivity_times_mean_free_path_1e-16_ohm_m2": 9.92, "lowest_plasma_frequency_eV": 4.31, "highest_plasma_frequency_eV": 5.11, "resistivity_times_mean_free_path_along_best_axis_1e-16_ohm_m2": 9.07, "resistivity_times_mean_free_path_along_worst_axis_1e-16_ohm_m2": 12.2}, "structure": {"cell": {"a": 3.918, "c": 15.523}, "sites": [["Pd", "1a", 0, 0, 0], ["Pd", "1b", 0, 0, 0.5], ["Pd", "2g", 0, 0, 0.2443], ["Pd", "4i", 0, 0.5, 0.1221], ["Pd", "4i", 0, 0.5, 0.3674], ["Zn", "1c", 0.5, 0.5, 0], ["Zn", "2h", 0.5, 0.5, 0.2451], ["In", "1d", 0.5, 0.5, 0.5]], "relaxed_in": "r²SCAN", "starting_structure": "a calculated one from the Alexandria database"}, "ground_state": {"method": "r²SCAN", "program": "dft", "energy_above_hull_meV_per_atom": 50, "magnetic_order": "none"}, "notes_on_the_results": {"notes": ["The plasma frequency is 5.11 eV in the ab plane and 4.31 along c, with a root mean square of 4.86. On their own k-mesh, these sums have 0.94 states per eV and atom at the Fermi level.", "The resistivity times λ is 9.07 × 10⁻¹⁶ Ω m² in the ab plane and 12.2 along c, with a harmonic mean of 9.92."]}, "run_times": {"this_property": ["r²SCAN single point with band energies, 36 runs (16 atoms, 196 k-points): from 18 s (bands at 98 k-points) to 89 s (bands at 622 k-points) on 16 vCPUs, summing to 31 min.", "BoltzTraP2, band interpolation and Boltzmann transport, 5 runs (16 atoms): from 5 s (12 bands, 44 irreducible k-points) to 19 s (13 bands, 1,467 irreducible k-points) on 4 vCPUs (AMD EPYC), summing to 48 s.", "BoltzTraP2, band interpolation and Boltzmann transport, 2 runs (16 atoms, 13 bands): 68 s (3,876 irreducible k-points) and 10 min (10,584 irreducible k-points) on 32 vCPUs (AMD EPYC).", "Together these used 14 vCPU-hours."]}}